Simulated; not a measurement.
{"formula": "Mn2Au6Zn", "space_group": "P4_2/mnm", "property": "magnetic ground state among collinear orders", "method": {"name": "r²SCAN", "program": "dft", "known_error": "On metals of V to Ni other than oxides and halides in our tests, it told rightly whether a magnet has a net moment or is an antiferromagnet in 82 of 96, made strong magnets' net moments 14% too large on average, and gave moments to 13 of 22 that have no magnetic order. Its competing phases and elements may have used any of our builds. Put on one zero, their energies agreed within 0.13 meV per atom in nine of ten, but about one magnetic run in fifty ended in another state."}, "notes": ["The moments are spins alone, and a site's is that within a sphere whose radius is about 0.4 of its atom's shortest bond.", "A label such as Au1 counts that element's sites, in the structure's order.", "The values with spin–orbit coupling rest on a further run, with no atom moved and the spins started along c. All the others leave it out.", "Moments that are too large can reverse the polarisation's sign, as they do in iron.", "In our tests r²SCAN made most magnetic metals' net moments too large, a few by over half. A weak moment can be several times too large, and even a large one may not be real."], "caution": "Some of these results are doubtful; see the notes after them.", "structure": {"cell": {"a": 8.47, "c": 4.16}, "sites": [["Mn", "4f", 0.3119, 0.3119, 0], ["Au", "4g", 0.3605, 0.6395, 0], ["Au", "8i", 0.0182, 0.6756, 0], ["Zn", "2a", 0, 0, 0]], "relaxed_in": "r²SCAN", "starting_structure": "a calculated one from the Alexandria database"}, "values": {"magnetic_order": "ferromagnetic", "kind_of_order_is_decided_in_this_method": false, "net_moment_μB_per_formula_unit": 8.81, "magnetisation_T": 0.69, "site_moments_μB": {"Mn": 4.23, "Au1": 0.05, "Au2": 0.04}, "spin_polarisation_at_fermi_level_percent": -3, "with_spin_orbit": {"sizes_of_spin_moments_μB": {"Mn": 4.21}, "net_spin_moment_μB_per_formula_unit": 8.68}, "without_it_on_the_same_k_points": {"sizes_of_spin_moments_μB": {"Mn": 4.22}, "net_spin_moment_μB_per_formula_unit": 8.68}, "list_of_orders": [{"order": "parallel spins", "energy_meV_per_magnetic_atom": 0}, {"order": "spins opposed in none of the Mn–Mn pairs at 4.16 Å, all at 4.51 Å and none at 6.17 Å", "energy_meV_per_magnetic_atom": 0.9}, {"order": "spins opposed in all of the Mn–Mn pairs at 4.16 Å, all at 4.51 Å and none at 6.17 Å", "energy_meV_per_magnetic_atom": 17.6}, {"order": "spins opposed in all of the Mn–Mn pairs at 4.16 Å, none at 4.51 Å and half at 6.17 Å", "energy_meV_per_magnetic_atom": 19.5}]}, "ground_state": {"method": "r²SCAN", "program": "dft", "energy_above_hull_meV_per_atom": 8}, "notes_on_the_results": {"notes": ["By their coarse meshes of k-points, the list's energies can be several meV off.", "The polarisation is averaged over about 0.1 eV, and is negative since it favours the minority spin.", "The magnetic order is undecided, since the lowest states are too close to rank with confidence. One of them has opposed spins and no net moment, and the values are for another.", "This is the lowest state found from 13 collinear starts. The list's distances and energies, per Mn, are from rougher runs with fewer k-points, on the structure relaxed from parallel spins. With the full k-points, and relaxed only where that promised a gain, the best other state lies 1.0 meV per Mn higher. The list leaves out further states, from +20 up."]}}